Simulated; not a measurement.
{"formula": "SrBi2Ta2O9", "space_group": "Aea2", "property": "Raman spectrum", "method": {"name": "harmonic modes at Γ, from force constants, Born charges and Raman tensors by perturbation theory in r²SCAN, with Placzek's formula for a powder's areas at 532 nm and 300 K, off resonance", "program": "The DFT code, with our own scripts for the modes, their symmetries and their areas", "known_error": "In our tests on 40 insulators, half of 110 measured Raman lines were met within 1.4%, and nine in ten within 7%; none of those crystals had an imaginary mode at Γ."}, "notes": ["Strongest means of largest area. Widths aren't calculated, and a narrow line may stand taller.", "A mode whose frequency is imaginary or zero has no Raman strength.", "Only a few kinds of bond are examined in naming a mode's motion, so it may also stretch others.", "Polar modes are given at their transverse frequencies, with only the Raman area that is scattered within about 15 cm⁻¹ of those. Their longitudinal and oblique waves scatter at other frequencies, and are left out of the lines, the total and the shares.", "A negative frequency is an imaginary one.", "The vibrations are calculated without spin–orbit coupling, which can shift them with such heavy atoms.", "Stability away from Γ wasn't calculated."], "caution": "Some of these results are doubtful; see the notes after them.", "structure": {"cell": {"a": 5.554, "b": 25.159, "c": 5.585}, "sites": [["Sr", "4a", 0, 0, 0], ["Bi", "8b", -0.0065, 0.2003, 0.1081], ["Ta", "8b", -0.0004, 0.0833, 0.5016], ["O", "4a", 0, 0, 0.4866], ["O", "8b", -0.0113, 0.158, 0.477], ["O", "8b", 0.2384, 0.076, 0.2304], ["O", "8b", 0.2405, 0.4256, 0.2508], ["O", "8b", 0.2545, 0.2499, 0.8035]], "relaxed_in": "r²SCAN", "starting_structure": "a calculated one from the Open Quantum Materials Database"}, "values": {"lines_allowed_by_symmetry": 81, "strongest_line_cm-1": null, "strongest_line_percent_of_area": null, "strongest_line_efficiency_1e-9_per_cm_per_sr": null, "total_efficiency_1e-9_per_cm_per_sr": null, "lines": [{"frequency_cm-1": -49, "symmetry": "B2", "area_percent_of_strongest": null, "kinetic_energy_and_motion": "O 93%"}, {"frequency_cm-1": 19, "symmetry": "A1", "area_percent_of_strongest": null, "kinetic_energy_and_motion": "Bi 75%, O 23%"}, {"frequency_cm-1": 30, "symmetry": "B1", "area_percent_of_strongest": null, "kinetic_energy_and_motion": "Bi 53%, Ta 28%"}, {"frequency_cm-1": 48, "symmetry": "B2", "area_percent_of_strongest": null, "kinetic_energy_and_motion": "Bi 43%, O 37%, Ta 18%"}, {"frequency_cm-1": 49, "symmetry": "A1", "area_percent_of_strongest": null, "kinetic_energy_and_motion": "O 88%"}, {"frequency_cm-1": 59, "symmetry": "A2", "area_percent_of_strongest": null, "kinetic_energy_and_motion": "Bi 96%"}, {"frequency_cm-1": 60, "symmetry": "A1", "area_percent_of_strongest": null, "kinetic_energy_and_motion": "Bi 46%, Ta 28%, O 16%"}, {"frequency_cm-1": 71, "symmetry": "B2", "area_percent_of_strongest": null, "kinetic_energy_and_motion": "O 67%"}, {"frequency_cm-1": 75, "symmetry": "A2", "area_percent_of_strongest": null, "kinetic_energy_and_motion": "Ta 77%, O 19%"}, {"frequency_cm-1": 77, "symmetry": "B2", "area_percent_of_strongest": null, "kinetic_energy_and_motion": "Bi 79%"}, {"frequency_cm-1": 84, "symmetry": "A2", "area_percent_of_strongest": null, "kinetic_energy_and_motion": "O 55%, Bi 22%"}, {"frequency_cm-1": 84, "symmetry": "B1", "area_percent_of_strongest": null, "kinetic_energy_and_motion": "Bi 69%, Ta 28%"}, {"frequency_cm-1": 87, "symmetry": "B2", "area_percent_of_strongest": null, "kinetic_energy_and_motion": "Ta 68%, Bi 15%"}, {"frequency_cm-1": 95, "symmetry": "A2", "area_percent_of_strongest": null, "kinetic_energy_and_motion": "Bi 96%"}, {"frequency_cm-1": 108, "symmetry": "A2", "area_percent_of_strongest": null, "kinetic_energy_and_motion": "Bi 73%, O 17%"}, {"frequency_cm-1": 121, "symmetry": "B1", "area_percent_of_strongest": null, "kinetic_energy_and_motion": "Ta 50%, Bi 37%"}, {"frequency_cm-1": 124, "symmetry": "A1", "area_percent_of_strongest": null, "kinetic_energy_and_motion": "Sr 74%, Ta 18%"}, {"frequency_cm-1": 124, "symmetry": "B1", "area_percent_of_strongest": null, "kinetic_energy_and_motion": "Sr 80%"}, {"frequency_cm-1": 127, "symmetry": "A1", "area_percent_of_strongest": null, "kinetic_energy_and_motion": "Ta 59%, O 20%, Bi 20%"}, {"frequency_cm-1": 128, "symmetry": "B2", "area_percent_of_strongest": null, "kinetic_energy_and_motion": "Sr 72%, Bi 16%"}, {"frequency_cm-1": 131, "symmetry": "B1", "area_percent_of_strongest": null, "kinetic_energy_and_motion": "Sr 98%"}, {"frequency_cm-1": 131, "symmetry": "A2", "area_percent_of_strongest": null, "kinetic_energy_and_motion": "Sr 69%, O 19%"}, {"frequency_cm-1": 139, "symmetry": "B2", "area_percent_of_strongest": null, "kinetic_energy_and_motion": "Bi 66%, O 18%"}, {"frequency_cm-1": 148, "symmetry": "A1", "area_percent_of_strongest": null, "kinetic_energy_and_motion": "O 67%, Bi 17%"}, {"frequency_cm-1": 155, "symmetry": "B1", "area_percent_of_strongest": null, "kinetic_energy_and_motion": "Bi 88%"}, {"frequency_cm-1": 157, "symmetry": "A1", "area_percent_of_strongest": null, "kinetic_energy_and_motion": "Bi 63%, O 21%, Ta 15%"}, {"frequency_cm-1": 162, "symmetry": "B2", "area_percent_of_strongest": null, "kinetic_energy_and_motion": "Sr 74%, Ta 20%"}, {"frequency_cm-1": 164, "symmetry": "B1", "area_percent_of_strongest": null, "kinetic_energy_and_motion": "O 74%, Ta 24%"}, {"frequency_cm-1": 178, "symmetry": "A1", "area_percent_of_strongest": null, "kinetic_energy_and_motion": "O 85%"}, {"frequency_cm-1": 188, "symmetry": "A1", "area_percent_of_strongest": null, "kinetic_energy_and_motion": "O 82%, Ta 16%"}, {"frequency_cm-1": 188, "symmetry": "A2", "area_percent_of_strongest": null, "kinetic_energy_and_motion": "Ta 81%, O 16%"}, {"frequency_cm-1": 194, "symmetry": "B2", "area_percent_of_strongest": null, "kinetic_energy_and_motion": "O 68%, Ta 27%"}, {"frequency_cm-1": 201, "symmetry": "A2", "area_percent_of_strongest": null, "kinetic_energy_and_motion": "O 83%"}, {"frequency_cm-1": 203, "symmetry": "B1", "area_percent_of_strongest": null, "kinetic_energy_and_motion": "O 93%"}, {"frequency_cm-1": 207, "symmetry": "B1", "area_percent_of_strongest": null, "kinetic_energy_and_motion": "O 66%, Ta 33%"}, {"frequency_cm-1": 213, "symmetry": "B2", "area_percent_of_strongest": null, "kinetic_energy_and_motion": "O 84%, Ta 15%"}, {"frequency_cm-1": 223, "symmetry": "A2", "area_percent_of_strongest": null, "kinetic_energy_and_motion": "O 97%"}, {"frequency_cm-1": 235, "symmetry": "B1", "area_percent_of_strongest": null, "kinetic_energy_and_motion": "O 96%"}, {"frequency_cm-1": 238, "symmetry": "A2", "area_percent_of_strongest": null, "kinetic_energy_and_motion": "Ta 62%, O 34%"}, {"frequency_cm-1": 245, "symmetry": "B2", "area_percent_of_strongest": null, "kinetic_energy_and_motion": "O 89%"}, {"frequency_cm-1": 248, "symmetry": "A1", "area_percent_of_strongest": null, "kinetic_energy_and_motion": "O 89%"}, {"frequency_cm-1": 268, "symmetry": "A2", "area_percent_of_strongest": null, "kinetic_energy_and_motion": "O 100%"}, {"frequency_cm-1": 274, "symmetry": "A1", "area_percent_of_strongest": null, "kinetic_energy_and_motion": "Ta 81%, O 18%"}, {"frequency_cm-1": 274, "symmetry": "B2", "area_percent_of_strongest": null, "kinetic_energy_and_motion": "O 72%, Ta 19%"}, {"frequency_cm-1": 279, "symmetry": "B1", "area_percent_of_strongest": null, "kinetic_energy_and_motion": "O 94%"}, {"frequency_cm-1": 285, "symmetry": "B1", "area_percent_of_strongest": null, "kinetic_energy_and_motion": "Ta 63%, O 37%"}, {"frequency_cm-1": 295, "symmetry": "A1", "area_percent_of_strongest": null, "kinetic_energy_and_motion": "O 96%"}, {"frequency_cm-1": 297, "symmetry": "A2", "area_percent_of_strongest": null, "kinetic_energy_and_motion": "O 91%"}, {"frequency_cm-1": 302, "symmetry": "B1", "area_percent_of_strongest": null, "kinetic_energy_and_motion": "O 99%"}, {"frequency_cm-1": 308, "symmetry": "B2", "area_percent_of_strongest": null, "kinetic_energy_and_motion": "O 60%, Ta 31%"}, {"frequency_cm-1": 329, "symmetry": "B2", "area_percent_of_strongest": null, "kinetic_energy_and_motion": "O 86%"}, {"frequency_cm-1": 346, "symmetry": "A2", "area_percent_of_strongest": null, "kinetic_energy_and_motion": "O 77%, Ta 21%"}, {"frequency_cm-1": 350, "symmetry": "A1", "area_percent_of_strongest": null, "kinetic_energy_and_motion": "O 97%"}, {"frequency_cm-1": 357, "symmetry": "A1", "area_percent_of_strongest": null, "kinetic_energy_and_motion": "O 99%"}, {"frequency_cm-1": 369, "symmetry": "B1", "area_percent_of_strongest": null, "kinetic_energy_and_motion": "O 99%"}, {"frequency_cm-1": 404, "symmetry": "B2", "area_percent_of_strongest": null, "kinetic_energy_and_motion": "O 94%"}, {"frequency_cm-1": 430, "symmetry": "A1", "area_percent_of_strongest": null, "kinetic_energy_and_motion": "O 88%"}, {"frequency_cm-1": 433, "symmetry": "B1", "area_percent_of_strongest": null, "kinetic_energy_and_motion": "O 100%"}, {"frequency_cm-1": 436, "symmetry": "A1", "area_percent_of_strongest": null, "kinetic_energy_and_motion": "O 98%"}, {"frequency_cm-1": 438, "symmetry": "B2", "area_percent_of_strongest": null, "kinetic_energy_and_motion": "O 96%"}, {"frequency_cm-1": 441, "symmetry": "A2", "area_percent_of_strongest": null, "kinetic_energy_and_motion": "O 97%"}, {"frequency_cm-1": 442, "symmetry": "A2", "area_percent_of_strongest": null, "kinetic_energy_and_motion": "O 99%"}, {"frequency_cm-1": 450, "symmetry": "A2", "area_percent_of_strongest": null, "kinetic_energy_and_motion": "O 100%"}, {"frequency_cm-1": 475, "symmetry": "B1", "area_percent_of_strongest": null, "kinetic_energy_and_motion": "O 99%; stretches Ta–O"}, {"frequency_cm-1": 483, "symmetry": "B1", "area_percent_of_strongest": null, "kinetic_energy_and_motion": "O 99%"}, {"frequency_cm-1": 516, "symmetry": "B1", "area_percent_of_strongest": null, "kinetic_energy_and_motion": "O 97%"}, {"frequency_cm-1": 527, "symmetry": "B2", "area_percent_of_strongest": null, "kinetic_energy_and_motion": "O 99%; stretches Ta–O"}, {"frequency_cm-1": 561, "symmetry": "A2", "area_percent_of_strongest": null, "kinetic_energy_and_motion": "O 96%"}, {"frequency_cm-1": 586, "symmetry": "A2", "area_percent_of_strongest": null, "kinetic_energy_and_motion": "O 99%; stretches Ta–O"}, {"frequency_cm-1": 597, "symmetry": "B2", "area_percent_of_strongest": null, "kinetic_energy_and_motion": "O 99%; stretches Ta–O"}, {"frequency_cm-1": 601, "symmetry": "B1", "area_percent_of_strongest": null, "kinetic_energy_and_motion": "O 99%; stretches Ta–O"}, {"frequency_cm-1": 611, "symmetry": "A1", "area_percent_of_strongest": null, "kinetic_energy_and_motion": "O 99%; stretches Ta–O"}, {"frequency_cm-1": 641, "symmetry": "B1", "area_percent_of_strongest": null, "kinetic_energy_and_motion": "O 95%; stretches Ta–O"}, {"frequency_cm-1": 644, "symmetry": "B2", "area_percent_of_strongest": null, "kinetic_energy_and_motion": "O 95%; stretches Ta–O"}, {"frequency_cm-1": 647, "symmetry": "A1", "area_percent_of_strongest": null, "kinetic_energy_and_motion": "O 99%; stretches Ta–O"}, {"frequency_cm-1": 655, "symmetry": "A2", "area_percent_of_strongest": null, "kinetic_energy_and_motion": "O 96%; stretches Ta–O"}, {"frequency_cm-1": 656, "symmetry": "B2", "area_percent_of_strongest": null, "kinetic_energy_and_motion": "O 99%; stretches Ta–O"}, {"frequency_cm-1": 763, "symmetry": "B2", "area_percent_of_strongest": null, "kinetic_energy_and_motion": "O 99%; stretches Ta–O"}, {"frequency_cm-1": 782, "symmetry": "A1", "area_percent_of_strongest": null, "kinetic_energy_and_motion": "O 93%; stretches Ta–O"}, {"frequency_cm-1": 934, "symmetry": "A2", "area_percent_of_strongest": null, "kinetic_energy_and_motion": "O 100%; stretches Ta–O"}, {"frequency_cm-1": 937, "symmetry": "B1", "area_percent_of_strongest": null, "kinetic_energy_and_motion": "O 100%; stretches Ta–O"}], "optical_modes_by_where_symmetry_allows_them": {"Raman": "20A2", "Raman and infrared": "19A1 + 21B1 + 21B2"}, "mean_electronic_permittivity": 5.11}, "measured": ["Measured on SrBi2Ta2O9 (Cmc21): electronic permittivity 5.3."], "ground_state": {"method": "r²SCAN", "program": "dft", "energy_above_hull_meV_per_atom": 5, "magnetic_order": "none"}, "notes_on_the_results": {"notes": ["Its lines under 50 cm⁻¹ aren't counted among the strongest, in the shares or in the efficiencies. They lie close to the laser's own line, and their areas go nearly as the inverse square of an unsure frequency. As calculated, and in percent of the strongest line above 50 cm⁻¹, those areas are 37 at 19, 67 at 30, 15 at 48 and 14 at 49 cm⁻¹.", "By the unsettled areas, the line of largest area above 50 cm⁻¹, at 188 cm⁻¹ and of symmetry A1, has an efficiency of 228 × 10⁻⁹ per cm and steradian, and 13% of the area of all the transverse lines above 50 cm⁻¹. Together, they have 1742 × 10⁻⁹ per cm and steradian.", "The line at 248 cm⁻¹ is 87% as strong as the strongest, so a small error could make them change places.", "No strongest line or area counts as a value, since the structure is unstable as calculated.", "In the vibration at 188 cm⁻¹, with the largest move of an atom taken as 0.1 Å, the first-order changes of length include −0.05 to +0.06 Å for Ta–O (1.89 to 2.10 Å long, and changing most at 2.02), −0.03 to +0.02 Å for Bi–O (2.16 to 2.56 Å long, and changing most at 2.32) and −0.07 to +0.07 Å for Sr–O (2.66 to 2.87 Å long, and changing most at 2.72).", "For the three strongest lines above 50 cm⁻¹ by the unsettled areas, the sites with at least 15% of the kinetic energy are: O4 (37%), O3 (31%) and Ta (16%) in the A1 line at 188 cm⁻¹; O2 (34%) and O5 (21%) in the A1 line at 248 cm⁻¹; O2 (33%) and Ta (24%) in the B1 line at 164 cm⁻¹. An element's sites are numbered in the structure's order.", "With a least direct gap of only 2.87 eV in r²SCAN, the Raman strengths are rough, and in our test a gap of 1.2 eV gave ZnO the wrong strongest line. They grow fast as a gap narrows, so any error in the gap shows in them, and a laser of 2.33 eV that is near the real gap, or above it, gives other strengths, by resonance.", "An imaginary frequency means that in r²SCAN the crystal would distort along that vibration. Moving the atoms along the vibration at 49i cm⁻¹ would lower the space group to Pc.", "The remaining notes are on the crystal's structure and ground state.", "The crystal lies 5 meV per atom above another structure of this formula, a measured one (COD 1525918) in space group Cmc2_1.", "Without spin–orbit coupling, a wide gap in r²SCAN of an oxide of Bi is typically within about 10% of the measured edge of absorption."]}, "run_times": {"this_property": ["r²SCAN DFPT Γ-point phonons, permittivity and Born charges with their ground state (28 atoms, 48 k-points, further k-points of its own for the field's response): 3.2 min on 16 vCPUs (AMD EPYC).", "r²SCAN DFPT Raman tensors and χ⁽²⁾ with their ground state (28 atoms, 4×4×4 k-mesh, 5×5×5 k-mesh for the density and further k-points of its own for the field's response): 7.0 min on 16 vCPUs (AMD EPYC).", "Together these used 2.7 vCPU-hours."]}}